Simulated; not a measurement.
{"material": "amorphous Zr₆₆Ta₃₄", "nominal_atomic_percent": {"Ta": 34.0, "Zr": 66.0}, "how_its_cells_were_made": "The learned potential PET-MAD-S 1.6 cooled 6 melts of about 100 atoms (starting temperature 2200 to 2600 K) at 19 to 52 K/ps, with its pressure corrected to DFT's, to 45% of their starting temperature, and then to 300 K in a few ps. VASP, in r²SCAN at one k-point, without spin, then relaxed each glass's atoms and volume at 0 K. So fast a quench leaves more disorder than a real glass has, and the composition may really crystallise or unmix.", "cell": "Number 1 of 5. One cell's values scatter about the glass's.", "atoms_in_the_cell": {"Ta": 34, "Zr": 66}, "structure": {"method": "A learned potential's quench, relaxed in r²SCAN by VASP.", "cubic_cell_side_angstrom": 12.933, "positions_angstrom": {"Ta": [[2.78, 10.88, 4.58], [12.85, 7.84, 2.49], [5.94, 7.12, 6.95], [4.36, 7.19, 0.81], [9.55, 12.47, 0.1], [2.9, 10.22, 7.91], [11.25, 8.47, 4.76], [9.06, 8.43, 3.17], [9.22, 1.11, 2.08], [6.64, 4.82, 12.87], [8.96, 2.86, 9.05], [2.02, 5.97, 1.44], [7.0, 7.4, 0.94], [6.77, 12.74, 1.55], [4.66, 4.49, 7.69], [6.61, 2.22, 7.2], [10.34, 5.4, 8.41], [12.8, 9.02, 11.78], [11.79, 5.82, 6.03], [11.12, 10.9, 6.32], [5.06, 5.23, 2.43], [1.85, 12.55, 9.1], [10.8, 6.11, 3.22], [0.84, 6.02, 4.2], [7.97, 5.54, 2.84], [4.45, 11.8, 12.79], [3.49, 12.74, 6.74], [6.25, 3.45, 10.14], [7.76, 8.34, 11.33], [11.92, 0.03, 8.04], [0.91, 11.67, 6.49], [1.4, 2.02, 1.19], [4.57, 11.97, 9.89], [1.07, 4.07, 12.22]], "Zr": [[0.37, 1.99, 10.22], [2.72, 0.94, 11.7], [11.06, 3.99, 11.1], [1.62, 5.02, 6.93], [0.84, 7.82, 8.95], [12.06, 0.43, 2.41], [1.97, 9.03, 0.75], [7.69, 1.1, 4.53], [1.83, 0.66, 4.13], [0.09, 3.26, 4.76], [1.45, 1.85, 7.21], [4.78, 9.46, 5.83], [2.7, 3.75, 3.21], [5.56, 6.35, 10.34], [8.03, 10.08, 1.0], [10.15, 10.21, 11.48], [9.5, 4.24, 0.88], [11.02, 8.26, 7.54], [11.4, 10.07, 1.31], [2.39, 10.26, 10.9], [8.51, 5.42, 10.89], [6.91, 10.88, 3.95], [8.45, 2.28, 12.07], [6.22, 7.66, 3.83], [3.51, 7.31, 8.44], [9.26, 10.81, 8.73], [9.23, 3.55, 6.24], [8.91, 6.57, 5.58], [4.84, 10.21, 2.04], [5.68, 1.38, 12.09], [12.5, 4.11, 1.91], [11.43, 0.77, 5.23], [9.78, 11.45, 3.58], [0.08, 10.72, 3.71], [11.64, 1.74, 12.87], [2.95, 8.19, 3.39], [6.41, 4.4, 5.02], [6.29, 12.09, 7.01], [5.03, 9.05, 11.82], [8.29, 7.81, 8.64], [3.86, 3.95, 12.88], [9.94, 3.29, 3.6], [2.96, 4.28, 9.88], [3.78, 6.05, 5.23], [1.06, 8.57, 5.97], [6.76, 2.8, 2.06], [4.17, 1.69, 8.9], [7.42, 5.04, 7.98], [10.42, 0.48, 10.35], [7.33, 0.57, 9.52], [4.06, 2.5, 5.6], [5.89, 9.52, 8.88], [8.28, 9.58, 6.06], [0.17, 5.19, 9.64], [9.14, 0.3, 6.98], [9.81, 7.37, 0.5], [7.16, 11.35, 11.41], [11.69, 2.97, 7.74], [1.95, 11.95, 1.55], [12.49, 6.38, 12.82], [12.84, 12.02, 11.9], [10.81, 7.48, 10.43], [4.91, 12.89, 4.01], [2.42, 6.84, 11.5], [4.03, 1.35, 1.67], [12.68, 10.44, 9.16]]}}, "density": {"method": "The volume that VASP's r²SCAN gave after the learned potential's quench.", "known_error": "Against 31 measured amorphous metals it was 3% high on average, and its root-mean-square error in a change was 9%.", "g_per_cm3": 9.34}, "resistivity": {"method": "Calculated by the Kubo–Greenwood formula, in r²SCAN without spin, by our plane-wave PAW DFT code, at 500 eV on a shifted 3×3×3 mesh. The formula's delta function is broadened to a half-width of 0.1 eV at 1/e of its height. The conductivity is averaged over the axes. The structure is VASP's relaxed one, with no thermal motion, so the temperature enters only by the Fermi function. Spin–orbit coupling, localisation beyond the cell, and a real sample's impurities, voids and surfaces are left out.", "known_error": "It narrowly missed our bar on 93 measured amorphous metals with under 40% of Mn, Fe and Co. It was about 10% low on average, and the root-mean-square error of the logarithm was 26% (32% among films), against 53% for one constant. By a split made afterwards, the 71 that are based on transition metals give 21% against 28%, with 83% of clearly different pairs in the right order, where our bar is 85%. All ten that measure over 300 µΩ cm came out at 0.4 to 0.7 of that. Only one of the 93 held nitrogen, and none was a boride or phosphide of an early transition metal.", "cautions": ["Some of these results are doubtful; see the notes after them."], "at_300_k_microohm_cm": 139.0, "at_other_broadenings_microohm_cm": {"0.05 eV": 144.0, "0.2 eV": 135.0, "0.4 eV": 132.0}, "notes_on_the_results": {"cautions": ["In this cell, Bragg reflections are stronger than in most of our glasses, and such partial order can lower the resistivity.", "In this cell, the program found no broadening at which the conductivity is level at 300 K.", "Among the checked alloys that were calculated at 100 to 200 µΩ cm, one constant did as well as this method (22%), so a small difference from another such alloy may not be real."]}}, "density_of_states": {"method": "Our sums over the same levels, in r²SCAN without spin, by our plane-wave PAW DFT code, each broadened by exp(−x²/s²) with s = 0.15 eV, and counting both spins.", "known_error": "It wasn't checked against measurements. A measured Sommerfeld coefficient is larger than the bare one, by the electrons' coupling to vibrations and spins.", "at_the_fermi_level_per_ev_and_atom": 1.1}, "run_times": ["r²SCAN ground state and Kubo–Greenwood sums in our DFT code (100 atoms): 448 s on 16 vCPUs (AMD EPYC)."]}